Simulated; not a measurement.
{"formula": "LaPt6Ge3Si", "space_group": "P-6m2", "property": "relaxed structure and formation energy", "method": {"name": "r²SCAN", "program": "our DFT code", "known_error": "On alloys and other crystals with few anions or none in our tests, it missed measured formation enthalpies by 0.05 eV per atom and volumes by 1.5% on average. Its competing phases and elements may have used any of our builds. Put on one zero, their energies agreed within 0.13 meV per atom in nine of ten, but about one magnetic run in fifty ended in another state."}, "notes": ["A learned potential took the relaxation's first steps, and DFT finished it. No distortion of lower symmetry was looked for, except any that an order of spins or orbitals brings, so the crystal may be unstable against one.", "The values with spin–orbit coupling rest on a further run, with no atom moved. All the others leave it out. In our tests on six compounds, our DFT code and VASP differed by 0.01 eV per atom on average in the coupling's effect on the formation energy.", "The hull is built from a list of measured and predicted phases of these elements, in the same method. Most of those were relaxed by a learned potential and then loosely by DFT, which in a few left the potential's cell as it was.", "In our tests the cohesive energies of 22 transition metals missed by 0.4 eV per atom on average, and a compound carries its elements' errors in proportion.", "The states at the Fermi level are averaged over about 0.1 eV.", "A label such as Pt1 counts that element's sites, in the structure's order.", "The formation energy is relative to double hcp La, fcc Pt, diamond Ge and diamond Si.", "Our list of phases has no other structure of this formula, so none was compared."], "structure": {"cell": {"a": 7.239, "c": 4.036}, "sites": [["La", "1a", 0, 0, 0], ["Pt", "3j", 0.5308, 0.4692, 0], ["Pt", "3k", 0.1999, 0.8001, 0.5], ["Ge", "3k", 0.8066, 0.1934, 0.5], ["Si", "1c", "1/3", "2/3", 0]], "relaxed_in": "r²SCAN", "before_relaxation": {"source": "a calculated one from the Open Quantum Materials Database", "space_group": "P-6m2", "cell": {"a": 7.288, "c": 4.067}, "sites": [["La", "1a", 0, 0, 0], ["Pt", "3j", 0.5306, 0.4694, 0], ["Pt", "3k", 0.1996, 0.8004, 0.5], ["Ge", "3k", 0.8056, 0.1944, 0.5], ["Si", "1c", "1/3", "2/3", 0]]}}, "values": {"formation_energy_eV_per_atom": -0.748, "energy_above_hull_meV_per_atom": 67, "cohesive_energy_eV_per_atom": 5.69, "band_gap_eV": 0.0, "states_at_fermi_level_per_eV_per_atom": 0.24, "unenhanced_sommerfeld_coefficient_mJ_per_K2_per_mol_of_atoms": 0.57, "density_g_per_cm3": 14.1, "volume_Å3_per_atom": 16.65, "magnetic_order": "none", "formation_energy_with_spin_orbit_eV_per_atom": -0.713, "band_gap_with_spin_orbit_eV": 0.0, "states_at_fermi_level_with_spin_orbit_per_eV_per_atom": 0.28, "dimensions_of_bonding": 3, "is_polar": false, "nearest_neighbours_Å": {"Pt–Ge": 2.47, "Pt–Si": 2.48, "La–Ge": 3.15}, "neighbours": {"La": "6 Ge at 3.15 Å, 12 Pt (6 at 3.22 and 6 at 3.64 Å) and 2 La at 4.04 Å", "Pt1": "1 Si at 2.48 Å, 4 Ge at 2.66 Å, 6 Pt (2 at 2.95 and 4 at 2.98 Å) and 2 La at 3.64 Å", "Pt2": "2 Ge at 2.47 Å, 2 Si at 2.62 Å, 6 Pt (2 at 2.90 and 4 at 2.98 Å) and 2 La at 3.22 Å", "Ge": "6 Pt (2 at 2.47 and 4 at 2.66 Å), 2 Ge at 3.04 Å and 2 La at 3.15 Å", "Si": "9 Pt (3 at 2.48 and 6 at 2.62 Å) [tricapped trigonal prism]"}, "lowest_mixture_of_other_formulas": [{"formula": "PtGe", "space_group": "Pnma", "share_of_atoms": 0.352, "formation_energy_eV_per_atom": -0.471, "structure_is_from": "the Materials Project"}, {"formula": "La3Pt23Si11", "space_group": "Fm-3m", "share_of_atoms": 0.306, "formation_energy_eV_per_atom": -0.992, "structure_is_by_analogy": true}, {"formula": "LaPt2Ge2", "space_group": "P2_1/c", "share_of_atoms": 0.212, "formation_energy_eV_per_atom": -1.045, "structure_is_from": "the Materials Project"}, {"formula": "La2Pt8Ge", "space_group": "Amm2", "share_of_atoms": 0.13, "formation_energy_eV_per_atom": -0.949, "structure_is_from": "OQMD"}], "energy_above_that_mixture_meV_per_atom": 67}, "notes_on_the_results": {"notes": ["No lower state came from starting with parallel spins."]}, "run_times": {"relaxation_and_ground_state": ["The learned potential PET-MAD, first guess at the structure, which DFT may not use (11 atoms): 9 s on 4 vCPUs (AMD EPYC).", "Our DFT code, r²SCAN single point, 5 runs (11 atoms): from 12 s (225 k-points, light settings) to 26 s (588 k-points) on 4 vCPUs (Intel Xeon), summing to 98 s.", "Our DFT code, r²SCAN relaxation (11 atoms, 225 k-points, 5 steps): 23 s on 4 vCPUs (Intel Xeon).", "Our DFT code, r²SCAN single point with band energies (11 atoms, 360 k-points, bands at 120 k-points): 14 s on 16 vCPUs (AMD EPYC).", "Our DFT code, r²SCAN single point with density of states (11 atoms, 112 k-points, 896-point k-mesh for the density of states): 25 s on 4 vCPUs (Intel Xeon).", "Our DFT code, r²SCAN+SOC single point with density of states (11 atoms, 112 k-points, 896-point k-mesh for the density of states): 26 s on 16 vCPUs (Intel Xeon).", "Together these used 21 vCPU-minutes."]}}